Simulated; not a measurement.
{"material": "amorphous SiO₂/largely crystalline HfO₂ with an oxide layer of 50% Mg and 50% Sm", "family": "dipole layers between amorphous silica and largely crystalline hafnia", "design": {"dopant": "Mg", "codopant": "Sm", "share": 50}, "added_cations_1e14_per_cm2": {"Mg": 3.63, "Sm": 3.63}, "method": "Learned potentials made this structure. NEP89 quenched the two films, and PET-MAD relaxed them, and then, with every mass set to 25 u, melted the middle of the stack at 5000 K, held it at 3200 K for 4.5 ps, cooled it to 1400 K in 9 ps and then to 100 K, and relaxed it. r²SCAN in our DFT code at 500 eV (PAW, Γ point, dipole correction) then relaxed it for up to 12 steps, towards 0.12 eV/Å. Atoms tagged 0 stayed where the potentials put them, and those tagged 2 moved as one body. The undoped stacks' and crystalline oxides' values were calculated beforehand in our DFT code, with the same PAW files. A threshold shift is the vacuum step of a blank, which is the same stack with a layer of HfO₂, less this stack's. The learned potential is poor for open 4f shells, so it melted Y in place of Sm, and only the DFT relaxation tells the two apart. There Sm is trivalent, with its 4f electrons held in the core, so their levels are left out of the gap.", "check_against_measurements": "This method missed its check: for six elements, differences between mean shifts were 0.32 V off, where 0.25 was allowed and predicting no change gives 0.44. That supports a large change's direction, and not its size. The other quantities are unchecked. No measured shift was compared for Sm.", "limits": "There is no silicon channel, gate metal or fixed charge, and the layer was put at the interface by hand. The potentials have no explicit long-range electrostatics. PET-MAD's energies favour large dipoles more than r²SCAN's do, so it probably exaggerates differences between layers. The slab's free faces can set its gap. The melt's height is fixed by an assumed volume for each oxide, which the added thickness mostly repeats.", "note": "This is one small glass. Its step scatters from glass to glass by 0.6 to 1.2 V, depending on the layer, so only the mean of many is a prediction. A state's shares are as our DFT code divides it among the atoms, and another division would give other shares.", "caution": "Some of these results are doubtful; see the notes after them.", "zero_of_the_shifts": "The blank only adds HfO₂ to HfO₂, which should shift nothing, yet its vacuum step lies 0.26 ± 0.05 V from that of the stack with no layer, for an unknown cause. So the zero of these shifts is unsure by about that much, and those from the blank were mostly more negative than the measured ones.", "threshold_shift_of_all_cells_V": {"mean": -0.436, "standard_error": 0.072, "cells": 128, "mean_from_the_stack_with_no_layer": -0.172}, "r2SCAN": {"vacuum_step_hafnia_less_silica_eV": -0.562, "slab_gap_eV": 3.94, "highest_filled_state_shares": {"O": 0.95, "Si": 0.0, "Hf": 0.05, "Mg": 0.0, "Sm": 0.0}, "lowest_empty_state_shares": {"O": 0.64, "Si": 0.11, "Hf": 0.08, "Mg": 0.07, "Sm": 0.1}, "threshold_shift_V": -0.821, "largest_force_left_eV_per_angstrom": 1.335, "dopants": {"Mg": {"effective_coordination_number": 4.42, "oxygen_bond_angstrom": 2.054, "share_of_its_oxygens_on_Si": 0.56, "share_of_its_oxygens_on_Hf": 0.61}, "Sm": {"effective_coordination_number": 5.14, "oxygen_bond_angstrom": 2.292, "share_of_its_oxygens_on_Si": 0.22, "share_of_its_oxygens_on_Hf": 0.78}}, "Si_O_Si_bridges": 40, "oxygens_on_one_Si": 16, "O_O_bonds": 0}, "structure_from_the_learned_potentials": {"cell_angstrom": [10.5, 10.5, 29.0], "elements": "O O O O O O O O Si O Si O O O Si O Si O O Si O Si O O Si Si Si O O O Si O O O Si O Si O O O Si O O O O O O O O Si Si Si Si O Si O O O O Si O O Si O Si O Si O O O Si Si Hf O O Hf Hf O O O O Hf O O O O O Hf O Hf O O O O Hf O O Hf O Hf O Hf O O O O O O Hf O O O O Hf Hf Hf O Hf O O Hf O O O Hf O Hf O O O Hf Hf O O Hf O Hf O O O Hf O Hf O O O O O Mg O Mg O O O Mg O Sm Mg O Sm Sm Sm", "tags": "001010101101101100101000000111100101010101101000101000101111001110101011212122221212212111121121211212122211222212112122112122122122112111121211111111111111111111", "positions_angstrom": [[5.346, 7.885, 5.727], [6.791, 5.822, 6.128], [10.247, 9.038, 12.422], [0.037, 2.566, 6.943], [8.076, 7.694, 11.894], [3.437, 4.273, 8.362], [6.611, 0.637, 13.47], [1.665, 0.792, 5.975], [5.316, 10.266, 13.072], [7.178, 4.918, 9.956], [1.586, 2.216, 6.737], [3.919, 4.382, 15.022], [1.66, 9.557, 10.738], [2.336, 8.826, 7.474], [8.175, 0.528, 9.747], [1.679, 3.145, 10.206], [7.77, 0.373, 6.576], [4.191, 5.452, 6.104], [9.641, 1.404, 16.627], [1.474, 7.513, 7.95], [5.715, 2.988, 12.196], [8.383, 5.905, 6.397], [7.542, 0.557, 8.171], [5.347, 9.317, 7.924], [9.937, 8.491, 6.187], [5.214, 8.133, 9.038], [2.143, 9.734, 6.112], [2.912, 2.631, 12.403], [5.813, 8.826, 12.35], [3.979, 8.488, 10.006], [0.266, 10.182, 11.248], [5.153, 6.782, 8.123], [8.458, 3.424, 8.263], [4.496, 0.63, 11.973], [2.932, 2.97, 9.177], [10.262, 6.327, 12.393], [5.375, 6.476, 6.526], [7.224, 10.012, 10.582], [8.534, 5.994, 8.022], [3.767, 1.03, 15.993], [9.028, 3.075, 6.765], [8.139, 1.797, 10.782], [9.786, 4.881, 10.196], [8.937, 9.77, 6.277], [9.612, 6.071, 17.654], [9.098, 7.178, 5.651], [3.725, 9.862, 5.671], [1.899, 6.135, 7.17], [9.69, 10.37, 10.019], [8.52, 4.809, 9.133], [6.941, 8.588, 11.209], [2.922, 4.879, 6.931], [5.168, 9.394, 6.295], [10.449, 7.977, 7.642], [9.342, 7.691, 12.866], [0.84, 8.941, 5.408], [6.413, 7.704, 10.008], [0.649, 1.173, 11.823], [9.112, 7.362, 14.406], [1.409, 2.637, 11.726], [6.382, 10.398, 5.862], [2.355, 1.893, 8.124], [2.521, 8.183, 10.618], [4.177, 2.457, 10.088], [5.207, 5.296, 14.477], [8.192, 1.866, 6.068], [4.351, 2.216, 11.688], [2.261, 3.598, 6.139], [1.727, 7.257, 9.539], [8.988, 4.465, 5.913], [9.764, 4.786, 11.808], [9.985, 2.379, 15.391], [3.91, 2.526, 23.167], [9.02, 2.12, 14.088], [2.621, 4.279, 23.536], [5.559, 7.779, 18.272], [1.244, 4.278, 22.067], [0.122, 9.528, 21.77], [7.902, 6.021, 21.576], [7.896, 9.523, 21.575], [6.688, 2.677, 17.926], [3.906, 9.526, 23.167], [4.099, 7.832, 19.676], [5.375, 6.027, 21.769], [5.06, 7.776, 23.588], [4.143, 4.424, 19.771], [2.648, 9.526, 21.584], [2.976, 6.024, 16.149], [4.332, 6.058, 17.726], [7.662, 2.205, 12.677], [1.569, 7.823, 19.956], [7.866, 7.775, 23.528], [6.754, 0.762, 19.897], [4.309, 9.508, 14.075], [1.243, 7.779, 22.068], [4.682, 6.76, 15.083], [2.615, 0.776, 23.538], [0.22, 0.72, 18.183], [1.074, 2.105, 15.035], [3.912, 6.026, 23.164], [9.5, 9.58, 17.972], [6.495, 4.278, 22.062], [3.937, 0.789, 19.289], [10.307, 7.779, 23.592], [5.062, 4.277, 23.589], [2.618, 7.779, 23.54], [1.478, 4.465, 19.757], [9.687, 3.903, 15.998], [9.155, 9.526, 23.159], [2.652, 6.03, 21.583], [0.124, 2.528, 21.771], [5.371, 9.528, 21.772], [2.035, 7.472, 15.112], [9.157, 2.527, 23.16], [2.879, 9.623, 19.446], [0.49, 4.437, 17.934], [5.058, 0.777, 23.591], [5.474, 4.332, 18.309], [7.865, 0.779, 23.524], [10.305, 0.777, 23.588], [2.733, 2.744, 16.052], [6.591, 4.778, 15.077], [7.868, 4.279, 23.537], [6.739, 7.7, 19.907], [6.488, 0.778, 22.059], [7.898, 2.535, 21.576], [8.091, 9.569, 19.425], [0.127, 6.029, 21.775], [10.309, 4.276, 23.59], [1.41, 0.589, 19.923], [1.241, 0.778, 22.066], [9.156, 6.025, 23.162], [9.276, 4.054, 19.119], [9.188, 7.718, 19.72], [6.491, 7.778, 22.058], [6.716, 9.426, 17.925], [2.962, 6.076, 19.564], [4.179, 9.106, 17.472], [0.451, 3.799, 12.356], [2.65, 2.524, 21.585], [8.241, 5.98, 19.42], [5.372, 2.528, 21.771], [7.94, 2.504, 19.5], [9.248, 0.992, 19.523], [2.733, 7.52, 12.091], [1.678, 4.538, 16.16], [4.077, 3.082, 17.583], [1.436, 2.5, 17.806], [1.394, 7.013, 13.357], [1.783, 6.246, 17.869], [2.908, 2.609, 19.528], [5.262, 5.726, 12.898], [6.915, 6.038, 17.811], [1.623, 9.703, 17.697], [6.436, 4.842, 11.628], [8.328, 4.298, 12.43], [0.247, 7.879, 18.235], [4.458, 7.597, 13.232], [6.813, 4.351, 19.933], [8.404, 5.65, 15.821], [5.363, 0.835, 17.748], [2.954, 9.574, 15.811]]}, "structure_after_r2SCAN": {"cell_angstrom": [10.5, 10.5, 29.0], "elements": "O O O O O O O O Si O Si O O O Si O Si O O Si O Si O O Si Si Si O O O Si O O O Si O Si O O O Si O O O O O O O O Si Si Si Si O Si O O O O Si O O Si O Si O Si O O O Si Si Hf O O Hf Hf O O O O Hf O O O O O Hf O Hf O O O O Hf O O Hf O Hf O Hf O O O O O O Hf O O O O Hf Hf Hf O Hf O O Hf O O O Hf O Hf O O O Hf Hf O O Hf O Hf O O O Hf O Hf O O O O O Mg O Mg O O O Mg O Sm Mg O Sm Sm Sm", "tags": "001010101101101100101000000111100101010101101000101000101111001110101011212122221212212111121121211212122211222212112122112122122122112111121211111111111111111111", "positions_angstrom": [[5.346, 7.885, 5.727], [6.791, 5.822, 6.128], [10.164, 9.312, 11.876], [0.037, 2.566, 6.943], [7.953, 7.728, 12.168], [3.437, 4.273, 8.362], [6.747, 0.909, 13.372], [1.665, 0.792, 5.975], [5.451, 10.56, 13.0], [7.17, 4.915, 9.91], [1.586, 2.216, 6.737], [3.763, 5.006, 14.405], [1.772, 9.776, 10.47], [2.336, 8.826, 7.474], [8.297, 0.68, 9.661], [1.676, 3.247, 10.161], [7.77, 0.373, 6.576], [4.191, 5.452, 6.104], [9.39, 2.726, 16.796], [1.474, 7.513, 7.95], [5.701, 3.307, 12.175], [8.383, 5.905, 6.397], [7.542, 0.557, 8.171], [5.347, 9.317, 7.924], [9.937, 8.491, 6.187], [5.214, 8.133, 9.038], [2.143, 9.734, 6.112], [2.92, 2.905, 12.405], [5.82, 9.182, 12.151], [3.982, 8.43, 10.029], [0.391, 10.468, 10.926], [5.153, 6.782, 8.123], [8.458, 3.424, 8.263], [4.531, 0.924, 12.006], [2.932, 2.97, 9.177], [10.318, 6.52, 12.074], [5.375, 6.476, 6.526], [7.774, 9.917, 10.552], [8.534, 5.994, 8.022], [3.775, 1.88, 15.472], [9.028, 3.075, 6.765], [8.047, 1.901, 10.727], [9.841, 4.875, 10.089], [8.937, 9.77, 6.277], [9.64, 6.794, 17.196], [9.098, 7.178, 5.651], [3.725, 9.862, 5.671], [1.899, 6.135, 7.17], [9.939, 10.887, 9.66], [8.52, 4.809, 9.133], [7.032, 8.676, 11.193], [2.922, 4.879, 6.931], [5.168, 9.394, 6.295], [10.449, 7.977, 7.642], [9.558, 7.945, 12.544], [0.84, 8.941, 5.408], [6.458, 7.805, 10.0], [0.773, 1.324, 11.782], [9.869, 7.812, 14.146], [1.434, 2.826, 11.698], [6.382, 10.398, 5.862], [2.355, 1.893, 8.124], [2.463, 8.296, 10.584], [4.181, 2.551, 10.095], [5.206, 5.73, 14.063], [8.192, 1.866, 6.068], [4.366, 2.49, 11.702], [2.261, 3.598, 6.139], [1.682, 7.308, 9.548], [8.988, 4.465, 5.913], [9.813, 4.965, 11.697], [9.86, 3.056, 15.219], [4.001, 3.407, 22.712], [8.95, 2.415, 14.035], [2.712, 5.16, 23.082], [5.598, 8.674, 17.847], [1.336, 5.159, 21.613], [0.214, 10.41, 21.316], [7.993, 6.902, 21.122], [7.988, 10.404, 21.121], [6.722, 3.586, 17.485], [3.998, 10.407, 22.713], [4.198, 8.739, 19.3], [5.467, 6.908, 21.315], [5.152, 8.657, 23.134], [4.191, 5.24, 19.346], [2.74, 10.408, 21.13], [3.149, 6.625, 15.833], [4.406, 6.972, 17.428], [7.653, 2.53, 12.575], [1.656, 8.687, 19.446], [7.958, 8.656, 23.074], [6.838, 1.62, 19.393], [4.519, 9.828, 14.06], [1.335, 8.66, 21.614], [4.913, 7.177, 14.812], [2.707, 1.658, 23.084], [0.306, 1.606, 17.876], [0.921, 2.5, 15.014], [4.004, 6.907, 22.71], [9.574, 10.523, 17.476], [6.587, 5.159, 21.608], [3.99, 1.721, 18.753], [10.398, 8.66, 23.138], [5.154, 5.158, 23.135], [2.71, 8.66, 23.086], [1.53, 5.329, 19.384], [9.681, 4.702, 15.232], [9.246, 10.407, 22.705], [2.743, 6.911, 21.129], [0.216, 3.41, 21.316], [5.462, 10.41, 21.318], [2.242, 8.093, 14.915], [9.248, 3.408, 22.706], [2.989, 10.504, 18.99], [0.564, 5.234, 17.594], [5.15, 1.659, 23.137], [5.542, 5.205, 17.908], [7.956, 1.66, 23.07], [10.396, 1.658, 23.134], [2.687, 3.526, 15.594], [6.55, 5.067, 14.609], [7.959, 5.161, 23.083], [6.833, 8.571, 19.45], [6.579, 1.659, 21.605], [7.99, 3.416, 21.122], [8.181, 10.433, 18.968], [0.219, 6.91, 21.321], [10.401, 5.157, 23.136], [1.521, 1.503, 19.504], [1.333, 1.659, 21.612], [9.248, 6.906, 22.708], [9.376, 4.898, 18.755], [9.269, 8.576, 19.184], [6.582, 8.659, 21.604], [6.829, 10.25, 17.432], [3.048, 6.957, 19.15], [4.201, 9.996, 17.089], [0.46, 3.973, 12.313], [2.742, 3.405, 21.13], [8.304, 6.826, 18.969], [5.464, 3.41, 21.317], [8.056, 3.322, 19.007], [9.353, 1.771, 19.26], [2.522, 7.789, 12.118], [1.594, 5.351, 15.572], [4.066, 4.214, 16.931], [1.558, 3.385, 17.452], [1.288, 6.995, 13.588], [1.869, 6.902, 17.468], [2.967, 3.47, 19.128], [5.233, 6.232, 12.519], [6.945, 6.856, 17.371], [1.679, 10.625, 17.311], [6.469, 5.165, 11.554], [8.366, 4.582, 12.331], [0.329, 8.696, 17.632], [4.341, 8.025, 13.043], [6.91, 5.199, 19.492], [8.291, 6.328, 15.386], [5.476, 1.661, 17.181], [2.82, 10.422, 15.344]]}, "notes_on_the_results": {"known_limit": "Where our DFT code holds a lanthanide's 4f shell in the core, it uses pslibrary's PAW files with an added f projector. That projector was set by agreement with VASP, so a repeat in VASP isn't wholly independent. "}, "run_times": ["melt and quench of 2 cells with the learned potential PET-MAD, 64 runs (162 atoms): 2,073 to 5,385 s each on 4 vCPUs (AMD EPYC, Intel Xeon).", "r²SCAN relaxation in our DFT code, 128 runs (162 atoms): 126 to 837 s each on 16 vCPUs (AMD EPYC, Intel Xeon).", "HSE06 single point in our DFT code, 4 runs (162 atoms): 454 to 574 s each on 16 vCPUs (AMD EPYC)."]}